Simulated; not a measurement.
{"material": "amorphous SiO₂/largely crystalline HfO₂ with an oxide layer of 75% Dy and 25% Ta", "family": "dipole layers between amorphous silica and largely crystalline hafnia", "design": {"dopant": "Dy", "codopant": "Ta", "share": 25}, "added_cations_1e14_per_cm2": {"Dy": 5.44, "Ta": 1.81}, "method": "Learned potentials made this structure. NEP89 quenched the two films, and PET-MAD relaxed them, and then, with every mass set to 25 u, melted the middle of the stack at 5000 K, held it at 3200 K for 4.5 ps, cooled it to 1400 K in 9 ps and then to 100 K, and relaxed it. r²SCAN in our DFT code at 500 eV (PAW, Γ point, dipole correction) then relaxed it for up to 12 steps, towards 0.12 eV/Å. Atoms tagged 0 stayed where the potentials put them, and those tagged 2 moved as one body. The undoped stacks' and crystalline oxides' values were calculated beforehand in our DFT code, with the same PAW files. A threshold shift is the vacuum step of a blank, which is the same stack with a layer of HfO₂, less this stack's. The learned potential is poor for open 4f shells, so it melted Y in place of Dy, and only the DFT relaxation tells the two apart. There Dy is trivalent, with its 4f electrons held in the core, so their levels are left out of the gap.", "check_against_measurements": "This method missed its check: for six elements, differences between mean shifts were 0.32 V off, where 0.25 was allowed and predicting no change gives 0.44. That supports a large change's direction, and not its size. The other quantities are unchecked. Measured with Dy alone, in other stacks: about −0.25 V from a 1 nm cap, of which an unknown share reached the interface (Van Elshocht et al., Journal of Vacuum Science and Technology B 27, 209, 2009).", "limits": "There is no silicon channel, gate metal or fixed charge, and the layer was put at the interface by hand. The potentials have no explicit long-range electrostatics. PET-MAD's energies favour large dipoles more than r²SCAN's do, so it probably exaggerates differences between layers. The slab's free faces can set its gap. The melt's height is fixed by an assumed volume for each oxide, which the added thickness mostly repeats.", "note": "This is one small glass. Its step scatters from glass to glass by 0.6 to 1.2 V, depending on the layer, so only the mean of many is a prediction. A state's shares are as our DFT code divides it among the atoms, and another division would give other shares.", "caution": "Some of these results are doubtful; see the notes after them.", "zero_of_the_shifts": "The blank only adds HfO₂ to HfO₂, which should shift nothing, yet its vacuum step lies 0.26 ± 0.05 V from that of the stack with no layer, for an unknown cause. So the zero of these shifts is unsure by about that much, and those from the blank were mostly more negative than the measured ones.", "threshold_shift_of_all_cells_V": {"mean": -0.302, "standard_error": 0.072, "cells": 127, "mean_from_the_stack_with_no_layer": -0.039}, "r2SCAN": {"vacuum_step_hafnia_less_silica_eV": -2.039, "slab_gap_eV": 3.555, "highest_filled_state_shares": {"O": 0.96, "Si": 0.02, "Hf": 0.01, "Dy": 0.01, "Ta": 0.0}, "lowest_empty_state_shares": {"O": 0.39, "Si": 0.0, "Hf": 0.61, "Dy": 0.0, "Ta": 0.0}, "threshold_shift_V": 0.036, "largest_force_left_eV_per_angstrom": 0.085, "dopants": {"Dy": {"effective_coordination_number": 5.55, "oxygen_bond_angstrom": 2.286, "share_of_its_oxygens_on_Si": 0.5, "share_of_its_oxygens_on_Hf": 0.54}, "Ta": {"effective_coordination_number": 4.85, "oxygen_bond_angstrom": 1.936, "share_of_its_oxygens_on_Si": 0.3, "share_of_its_oxygens_on_Hf": 0.5}}, "Si_O_Si_bridges": 41, "oxygens_on_one_Si": 14, "O_O_bonds": 0}, "structure_from_the_learned_potentials": {"cell_angstrom": [10.5, 10.5, 30.0], "elements": "O O Si O Si Si Si O O O O Si O O O O O O O Si O Si O Si O Si Si O O Si O Si O O O O O Si O O Si O Si Si O O Si O O O O Si Si O O O Si O Si O O O O O O O O Si O Si Si O Hf O O Hf O Hf O O Hf O Hf O O O O O Hf Hf O O Hf O O O O Hf O O Hf O O O O O O O Hf Hf O O O O Hf O Hf O Hf Hf O O Hf Hf Hf O O Hf O O Hf O Hf O O O O Hf O Hf O O O O O Dy Dy Dy O Dy Ta Dy O Ta O O O O O O O Dy O O O O", "tags": "0111000110110110100101010110110110111100010001011111101100011000100111012211111112222121122112112121121111221221212222211222112122222111221121211111111111111111111111", "positions_angstrom": [[1.367, 3.552, 9.162], [1.128, 5.109, 11.392], [7.872, 5.108, 10.451], [7.114, 8.063, 14.967], [2.68, 0.043, 7.367], [1.785, 3.06, 7.666], [7.221, 2.867, 6.051], [5.016, 9.231, 13.443], [8.966, 9.353, 11.08], [1.906, 1.447, 7.599], [6.451, 8.747, 11.401], [4.997, 8.299, 12.053], [5.672, 4.278, 8.754], [9.768, 9.002, 13.663], [4.602, 6.834, 12.538], [3.459, 10.0, 8.713], [2.844, 3.861, 13.824], [0.466, 3.497, 6.74], [2.461, 7.602, 8.692], [2.684, 2.431, 14.565], [6.526, 1.433, 5.649], [0.507, 8.018, 13.367], [8.234, 2.994, 7.403], [7.475, 9.804, 10.713], [9.153, 5.465, 6.673], [5.985, 9.238, 14.754], [4.142, 5.226, 16.556], [6.089, 9.77, 6.883], [7.298, 0.857, 11.128], [7.128, 2.424, 11.393], [8.081, 5.749, 8.991], [0.067, 9.385, 10.976], [1.577, 2.613, 11.511], [5.876, 3.805, 6.264], [9.995, 1.699, 13.158], [0.737, 8.142, 11.756], [6.302, 5.332, 10.912], [1.953, 3.893, 10.639], [10.291, 7.312, 7.986], [7.688, 7.738, 7.461], [4.943, 3.433, 7.574], [7.025, 0.039, 14.856], [8.811, 6.591, 7.794], [9.366, 3.856, 6.521], [3.839, 0.305, 6.219], [3.897, 8.618, 10.858], [5.399, 0.698, 6.616], [3.553, 4.376, 10.563], [8.157, 9.224, 17.16], [7.485, 2.672, 12.965], [1.908, 8.161, 14.15], [10.253, 5.361, 12.291], [8.953, 2.832, 13.674], [5.242, 8.067, 8.673], [8.091, 3.475, 10.559], [8.999, 5.838, 11.384], [3.756, 8.474, 9.245], [8.5, 3.417, 5.131], [6.584, 8.789, 8.051], [5.591, 2.838, 11.055], [0.29, 6.381, 13.438], [1.533, 9.385, 7.07], [3.312, 3.668, 7.364], [7.314, 9.8, 9.1], [2.246, 0.097, 17.013], [0.505, 9.265, 9.463], [5.182, 1.82, 7.806], [0.96, 1.466, 12.473], [8.033, 1.494, 17.548], [5.194, 4.251, 10.349], [1.046, 8.33, 8.249], [0.748, 0.214, 11.524], [8.456, 9.623, 23.335], [4.958, 0.558, 24.862], [6.69, 4.155, 19.277], [1.522, 10.018, 18.721], [3.542, 9.052, 19.055], [4.889, 5.387, 19.672], [9.972, 8.868, 18.96], [4.856, 6.167, 17.712], [10.237, 2.523, 20.618], [10.203, 5.491, 23.053], [1.451, 4.372, 23.338], [3.206, 0.235, 23.05], [3.204, 5.482, 23.044], [10.437, 0.891, 18.795], [10.206, 0.24, 23.042], [3.697, 6.36, 15.461], [1.584, 4.908, 18.93], [6.706, 6.958, 24.435], [1.454, 0.557, 24.863], [2.808, 4.557, 17.203], [4.861, 0.113, 19.32], [1.451, 2.999, 24.813], [5.023, 4.107, 21.28], [8.502, 6.37, 17.726], [4.95, 3.0, 24.817], [8.326, 5.468, 19.569], [3.203, 2.956, 22.857], [5.256, 1.241, 17.748], [6.735, 2.81, 20.77], [8.453, 5.81, 24.869], [4.99, 6.849, 21.084], [1.419, 4.01, 21.043], [2.888, 6.267, 19.78], [1.288, 1.444, 21.137], [10.204, 8.214, 22.856], [6.704, 8.212, 22.852], [6.687, 8.128, 20.786], [10.205, 6.961, 24.441], [4.955, 5.809, 24.858], [3.361, 3.686, 19.31], [10.206, 2.964, 22.855], [10.454, 3.556, 18.86], [3.206, 6.955, 24.431], [3.205, 8.208, 22.848], [10.206, 1.707, 24.436], [6.706, 0.239, 23.045], [6.706, 1.705, 24.44], [3.009, 2.464, 20.845], [8.297, 1.54, 20.355], [8.456, 0.557, 24.863], [1.455, 9.622, 23.334], [3.205, 1.705, 24.441], [10.032, 7.988, 20.789], [5.194, 4.013, 16.282], [8.454, 8.252, 24.808], [3.326, 7.991, 20.741], [4.954, 8.25, 24.806], [8.457, 2.999, 24.81], [4.954, 4.367, 23.338], [6.706, 5.487, 23.046], [8.455, 4.374, 23.34], [6.636, 6.69, 19.335], [6.607, 9.454, 19.17], [8.357, 6.804, 21.066], [1.457, 8.251, 24.807], [4.956, 9.621, 23.334], [5.101, 1.584, 20.688], [8.493, 0.055, 18.783], [1.457, 5.81, 24.864], [10.436, 6.311, 19.627], [6.7, 2.96, 22.859], [9.9, 7.845, 15.819], [8.602, 2.846, 15.242], [3.303, 2.248, 17.316], [10.097, 2.223, 16.798], [6.604, 7.63, 17.233], [4.058, 1.845, 15.241], [2.886, 8.713, 16.014], [8.804, 9.438, 15.308], [2.904, 5.969, 13.502], [0.625, 5.655, 17.238], [10.278, 7.232, 17.517], [4.948, 9.382, 21.217], [5.071, 9.063, 16.101], [1.585, 2.545, 15.821], [8.561, 4.033, 21.141], [1.438, 8.895, 20.945], [9.896, 0.28, 15.811], [1.503, 8.195, 17.667], [6.376, 2.096, 16.01], [2.078, 1.242, 13.6], [9.724, 4.152, 13.176], [2.956, 1.029, 19.309], [8.472, 9.338, 21.144]]}, "structure_after_r2SCAN": {"cell_angstrom": [10.5, 10.5, 30.0], "elements": "O O Si O Si Si Si O O O O Si O O O O O O O Si O Si O Si O Si Si O O Si O Si O O O O O Si O O Si O Si Si O O Si O O O O Si Si O O O Si O Si O O O O O O O O Si O Si Si O Hf O O Hf O Hf O O Hf O Hf O O O O O Hf Hf O O Hf O O O O Hf O O Hf O O O O O O O Hf Hf O O O O Hf O Hf O Hf Hf O O Hf Hf Hf O O Hf O O Hf O Hf O O O O Hf O Hf O O O O O Dy Dy Dy O Dy Ta Dy O Ta O O O O O O O Dy O O O O", "tags": "0111000110110110100101010110110110111100010001011111101100011000100111012211111112222121122112112121121111221221212222211222112122222111221121211111111111111111111111", "positions_angstrom": [[1.367, 3.552, 9.162], [1.132, 5.119, 11.354], [7.89, 5.133, 10.463], [7.326, 8.057, 14.994], [2.68, 0.043, 7.367], [1.785, 3.06, 7.666], [7.221, 2.867, 6.051], [5.146, 9.173, 13.498], [9.01, 9.408, 11.106], [1.906, 1.447, 7.599], [6.503, 8.761, 11.4], [5.063, 8.292, 12.054], [5.672, 4.278, 8.754], [9.962, 9.036, 13.712], [4.694, 6.816, 12.534], [3.459, 10.0, 8.713], [2.967, 3.845, 13.864], [0.466, 3.497, 6.74], [2.461, 7.602, 8.692], [2.826, 2.406, 14.584], [6.526, 1.433, 5.649], [0.663, 8.019, 13.368], [8.234, 2.994, 7.403], [7.512, 9.831, 10.708], [9.153, 5.465, 6.673], [6.161, 9.197, 14.779], [4.352, 5.203, 16.596], [6.089, 9.77, 6.883], [7.306, 0.881, 11.122], [7.155, 2.445, 11.421], [8.081, 5.749, 8.991], [0.115, 9.418, 10.987], [1.653, 2.643, 11.526], [5.876, 3.805, 6.264], [10.089, 1.741, 13.162], [0.823, 8.183, 11.758], [6.318, 5.362, 10.899], [1.981, 3.912, 10.627], [10.291, 7.312, 7.986], [7.688, 7.738, 7.461], [4.943, 3.433, 7.574], [7.176, 0.021, 14.873], [8.811, 6.591, 7.794], [9.366, 3.856, 6.521], [3.839, 0.305, 6.219], [3.943, 8.607, 10.866], [5.399, 0.698, 6.616], [3.573, 4.4, 10.555], [8.365, 9.243, 17.184], [7.558, 2.66, 12.992], [2.074, 8.097, 14.151], [10.289, 5.395, 12.276], [9.035, 2.857, 13.678], [5.242, 8.067, 8.673], [8.108, 3.501, 10.584], [9.02, 5.878, 11.388], [3.756, 8.474, 9.245], [8.5, 3.417, 5.131], [6.584, 8.789, 8.051], [5.617, 2.879, 11.101], [0.372, 6.398, 13.421], [1.533, 9.385, 7.07], [3.312, 3.668, 7.364], [7.314, 9.8, 9.1], [2.49, 0.07, 17.026], [0.505, 9.265, 9.463], [5.182, 1.82, 7.806], [1.05, 1.486, 12.477], [8.226, 1.529, 17.601], [5.214, 4.271, 10.352], [1.046, 8.33, 8.249], [0.819, 0.244, 11.515], [8.725, 9.558, 23.372], [5.227, 0.493, 24.899], [6.959, 4.138, 19.326], [1.78, 10.016, 18.732], [3.797, 9.033, 19.087], [5.147, 5.358, 19.711], [10.22, 8.868, 18.983], [5.116, 6.115, 17.739], [10.497, 2.498, 20.655], [10.472, 5.426, 23.09], [1.72, 4.307, 23.376], [3.475, 0.17, 23.087], [3.473, 5.417, 23.081], [10.684, 0.907, 18.771], [10.475, 0.175, 23.079], [3.909, 6.326, 15.49], [1.82, 4.913, 18.973], [6.975, 6.893, 24.472], [1.723, 0.492, 24.9], [3.013, 4.562, 17.26], [5.119, 0.086, 19.322], [1.72, 2.934, 24.85], [5.28, 4.064, 21.312], [8.754, 6.385, 17.779], [5.22, 2.935, 24.854], [8.592, 5.448, 19.602], [3.472, 2.891, 22.894], [5.464, 1.187, 17.727], [7.004, 2.781, 20.807], [8.722, 5.746, 24.906], [5.248, 6.823, 21.111], [1.681, 3.971, 21.084], [3.14, 6.251, 19.816], [1.551, 1.413, 21.141], [10.473, 8.149, 22.893], [6.974, 8.147, 22.889], [6.95, 8.103, 20.817], [10.474, 6.896, 24.478], [5.224, 5.744, 24.895], [3.624, 3.671, 19.344], [10.475, 2.899, 22.892], [10.664, 3.575, 18.911], [3.475, 6.89, 24.468], [3.474, 8.143, 22.885], [10.475, 1.642, 24.474], [6.976, 0.174, 23.082], [6.975, 1.64, 24.477], [3.286, 2.436, 20.864], [8.557, 1.51, 20.392], [8.725, 0.492, 24.9], [1.724, 9.557, 23.371], [3.474, 1.64, 24.478], [10.296, 7.987, 20.818], [5.35, 3.945, 16.33], [8.723, 8.187, 24.845], [3.586, 7.971, 20.77], [5.223, 8.185, 24.843], [8.726, 2.934, 24.847], [5.223, 4.302, 23.375], [6.975, 5.422, 23.084], [8.724, 4.309, 23.377], [6.889, 6.667, 19.371], [6.876, 9.443, 19.208], [8.626, 6.786, 21.082], [1.726, 8.186, 24.844], [5.225, 9.556, 23.371], [5.378, 1.554, 20.683], [8.75, 0.074, 18.78], [1.726, 5.745, 24.901], [10.719, 6.311, 19.674], [6.969, 2.895, 22.896], [10.128, 7.898, 15.874], [8.732, 2.872, 15.259], [3.519, 2.24, 17.328], [10.264, 2.302, 16.817], [6.845, 7.615, 17.279], [4.212, 1.81, 15.228], [3.102, 8.693, 16.003], [8.985, 9.468, 15.334], [3.043, 5.949, 13.556], [0.839, 5.646, 17.267], [10.527, 7.242, 17.549], [5.203, 9.352, 21.248], [5.281, 9.002, 16.151], [1.777, 2.525, 15.878], [8.818, 4.005, 21.192], [1.702, 8.876, 20.992], [10.022, 0.361, 15.821], [1.77, 8.177, 17.693], [6.562, 2.07, 16.009], [2.171, 1.255, 13.603], [9.757, 4.201, 13.18], [3.215, 1.012, 19.321], [8.736, 9.304, 21.205]]}, "notes_on_the_results": {"known_limit": "Where our DFT code holds a lanthanide's 4f shell in the core, it uses pslibrary's PAW files with an added f projector. That projector was set by agreement with VASP, so a repeat in VASP isn't wholly independent. "}, "run_times": ["melt and quench of 2 cells with the learned potential PET-MAD, 64 runs (166 atoms): 2,088 to 6,981 s each on 4 vCPUs (AMD EPYC, Intel Xeon).", "r²SCAN relaxation in our DFT code, 127 runs (166 atoms): 126 to 1,321 s each on 16 vCPUs (AMD EPYC, Intel Xeon).", "HSE06 single point in our DFT code, 4 runs (166 atoms): 553 to 970 s each on 16 vCPUs (AMD EPYC, Intel Xeon)."]}